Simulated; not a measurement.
{"formula": "ZrIrAl5", "space_group": "P4/mmm", "property": "orbital make-up of the electronic states", "method": {"name": "r²SCAN, with Löwdin's projections of the states", "program": "our DFT code", "known_error": "In our tests on 61 crystals, our DFT code and VASP agreed within 0.05 eV on a centre and 1 point on a share nine times in ten, but another choice of orbitals often changes a share by 10 to 60% of itself, and typically moves a centre by 0.1 eV, or by 0.3 for an early metal's d and 0.7 for a metal's p."}, "notes": ["Our DFT code projects the states on free atoms' orbitals, made orthogonal by Löwdin's method, and our own script averages over energy, so counts and shares are approximate.", "A shell's centre is the mean energy of the middle 80% of its filled states, over all its element's atoms, and its marks are the means around their 10% and 90% points. Its count includes its share of the bonds, so a formally empty shell has one too.", "Energies are from the Fermi level, and states are counted down to −12 eV, or −17 for Zr 4d and Al 3p. A shell may have gaps between its marks, so its centre is a mean and needn't be a level. Weight in a distant band can pull a mark far out, and the centre too.", "Densities of states are of both spins, and are converged to about 5%, except beside narrow peaks and in dips. Those at the Fermi level are averaged over about 0.1 eV, so beside a steep edge they take in its tail.", "The rest of the states lies in shells that aren't named, such as most elements' outer s, or in no orbital, as between the atoms. Most metals' empty p shells aren't projected on, so their neighbours' counts and shares take in part of that weight.", "These states are calculated without spin–orbit coupling, which would split Ir 5d."], "values": {"filled_shells": {"Zr 4d": {"electrons_per_atom": 3.5, "centre_eV": -2.74, "lower_mark_eV": -6.0, "upper_mark_eV": -0.6}, "Ir 5d": {"electrons_per_atom": 8.3, "centre_eV": -4.01, "lower_mark_eV": -5.9, "upper_mark_eV": -1.9}, "Al 3p": {"electrons_per_atom": 2.1, "centre_eV": -4.08, "lower_mark_eV": -8.0, "upper_mark_eV": -1.2}}, "states_at_the_fermi_level_per_eV_per_atom": 0.31, "mean_states_per_eV_per_atom_in_ranges_from_the_fermi_level": {"−1.5 to 0 eV": 0.29, "−0.3 to 0 eV": 0.27, "0 to 0.3 eV": 0.37, "0 to 1.5 eV": 0.41}, "shares_at_the_fermi_level_percent": {"Al 3p": 41, "Zr 4d": 33, "Ir 5d": 11, "the rest": 15}, "states_at_the_fermi_level_per_eV_per_atom_of_its_element": {"Zr 4d": 0.72, "Ir 5d": 0.24, "Al 3p": 0.18}}, "structure": {"cell": {"a": 4.194, "c": 6.761}, "sites": [["Zr", "1a", 0, 0, 0], ["Ir", "1b", 0, 0, 0.5], ["Al", "1c", 0.5, 0.5, 0], ["Al", "4i", 0, 0.5, 0.2986]], "relaxed_in": "r²SCAN", "starting_structure": "a calculated one from the Alexandria database"}, "ground_state": {"method": "r²SCAN", "program": "our DFT code", "energy_above_hull_meV_per_atom": 20, "magnetic_order": "none"}, "notes_on_the_results": {"notes": ["Within 1.5 eV of the Fermi level the density of states, per eV and atom and averaged over about 0.1 eV, is highest (0.53) at +1.00 eV. Within 1.5 eV of the Fermi level it is lowest (0.25) at −0.30 eV."]}, "run_times": {"this_property": ["Our DFT code, r²SCAN single point with density of states (7 atoms, 486 k-points, 2,560-point k-mesh for the density of states): 26 s on 4 vCPUs (AMD EPYC)."]}}